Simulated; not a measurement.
{"formula": "Ca6AuGa5", "space_group": "Cmmm", "property": "orbital make-up of the electronic states", "method": {"name": "r²SCAN, with Löwdin's projections of the states", "program": "our DFT code", "known_error": "In our tests on 61 crystals, our DFT code and VASP agreed within 0.05 eV on a centre and 1 point on a share nine times in ten, but another choice of orbitals often changes a share by 10 to 60% of itself, and typically moves a centre by 0.1 eV, or by 0.3 for an early metal's d and 0.7 for a metal's p."}, "notes": ["Our DFT code projects the states on free atoms' orbitals, made orthogonal by Löwdin's method, and our own script averages over energy, so counts and shares are approximate.", "A shell's centre is the mean energy of the middle 80% of its filled states, over all its element's atoms, and its marks are the means around their 10% and 90% points. Its count includes its share of the bonds, so a formally empty shell has one too.", "Energies are from the Fermi level, and states are counted down to −12 eV, or −17 for Ga 4s and Ga 4p. A shell may have gaps between its marks, so its centre is a mean and needn't be a level. Weight in a distant band can pull a mark far out, and the centre too.", "Densities of states are of both spins, and are converged to about 5%, except beside narrow peaks and in dips. Those at the Fermi level are averaged over about 0.1 eV, so beside a steep edge they take in its tail.", "The rest of the states lies in shells that aren't named, such as most elements' outer s, or in no orbital, as between the atoms. Most metals' empty p shells aren't projected on, so their neighbours' counts and shares take in part of that weight.", "The empty d shell of Ca is projected on for the shares, and not for the counts.", "The d shell of Ca is wide enough to take in part of the neighbours' states, so its weight at the Fermi level can be too high.", "These states are calculated without spin–orbit coupling, which would split Au 5d."], "values": {"filled_shells": {"Au 5d": {"electrons_per_atom": 9.8, "centre_eV": -4.53, "lower_mark_eV": -4.7, "upper_mark_eV": -4.3}, "Ga 4s": {"electrons_per_atom": 1.6, "centre_eV": -5.83, "lower_mark_eV": -7.1, "upper_mark_eV": -2.9}, "Ga 4p": {"electrons_per_atom": 2.7, "centre_eV": -1.47, "lower_mark_eV": -4.3, "upper_mark_eV": -0.4}}, "states_at_the_fermi_level_per_eV_per_atom": 0.49, "mean_states_per_eV_per_atom_in_ranges_from_the_fermi_level": {"−1.5 to 0 eV": 0.6, "−0.3 to 0 eV": 0.49, "0 to 0.3 eV": 0.42, "0 to 1.5 eV": 0.43}, "shares_at_the_fermi_level_percent": {"Ga 4p": 50, "Ca 3d": 36, "Ga 4s": 4, "Au 5d": 1, "the rest": 10}, "states_at_the_fermi_level_per_eV_per_atom_of_its_element": {"Ca 3d": 0.35, "Au 5d": 0.061, "Ga 4s": 0.044, "Ga 4p": 0.59}}, "structure": {"cell": {"a": 5.135, "b": 15.471, "c": 7.294}, "sites": [["Ca", "4k", 0, 0, 0.2463], ["Ca", "8n", 0, 0.3363, 0.2504], ["Au", "2b", 0.5, 0, 0], ["Ga", "2c", 0.5, 0, 0.5], ["Ga", "4i", 0, 0.1737, 0], ["Ga", "4j", 0, 0.169, 0.5]], "relaxed_in": "r²SCAN", "starting_structure": "a calculated one from the Alexandria database"}, "ground_state": {"method": "r²SCAN", "program": "our DFT code", "energy_above_hull_meV_per_atom": 56, "magnetic_order": "none"}, "notes_on_the_results": {"notes": ["Within 1.5 eV of the Fermi level the density of states, per eV and atom and averaged over about 0.1 eV, is highest (0.87) at −1.20 eV. It stays above half of that from −1.73 to −0.53 eV, which reaches beyond those 1.5 eV. Within 1.5 eV of the Fermi level it is lowest (0.37) at −0.40 eV."]}, "run_times": {"this_property": ["Our DFT code, r²SCAN single point with density of states, 2 runs (12 atoms, 245 k-points, 1,764-point k-mesh for the density of states): 35 to 42 s each on 16 vCPUs (AMD EPYC).", "Of these, the runs added for the analysis of the shells (methods run: r²SCAN) used 11 vCPU-minutes.", "Of these, the runs added for the analysis of the Fermi level (methods run: r²SCAN) used 9.3 vCPU-minutes.", "A calculation may also rest on runs that weren't added for it."]}}